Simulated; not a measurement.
{"formula": "RbHg2InS4", "space_group": "I222", "property": "spin–orbit splittings at the band edges", "method": {"name": "r²SCAN with spin–orbit coupling", "program": "dft", "known_error": "In our tests on 11 semiconductors with no atom heavier than tellurium, r²SCAN's split-off energies were typically 5% under the measured ones (in Carrier and Wei, arXiv:cond-mat/0403409), while its gaps are usually too narrow, and its spin splittings have had only one test against measurement (Sakano et al., arXiv:1205.3005)."}, "notes": ["The bands, and so the gap, were made self-consistent with spin–orbit coupling, with no atom moved.", "Coordinates of k are in the reciprocal axes of the conventional cell.", "The remaining notes are on the crystal's structure and ground state.", "The gap in r²SCAN+rVV10 is typically 20 to 30% too narrow, by our tests."], "values": {"r²SCAN_gap_without_the_coupling_eV": 2.08, "r²SCAN_gap_with_the_coupling_eV": 2.05, "valence_top_at": "near k = (0.5, 0, 0)", "conduction_bottom_at": "Γ", "valence_spin_splitting_meV": 26, "conduction_spin_splitting_meV": 0, "conduction_spin_splitting_coefficient_α_eV_Å": 0.16}, "structure": {"cell": {"a": 6.673, "b": 7.804, "c": 8.542}, "sites": [["Rb", "2a", 0, 0, 0], ["Hg", "4j", 0, 0.5, 0.1835], ["In", "2c", 0, 0, 0.5], ["S", "8k", 0.2173, 0.181, 0.3316]], "relaxed_in": "r²SCAN+rVV10", "starting_structure": "a calculated one from the Alexandria database"}, "ground_state": {"method": "r²SCAN+rVV10", "program": "dft", "energy_above_hull_meV_per_atom": 14, "magnetic_order": "none"}, "notes_on_the_results": {"notes": ["Without the coupling, neither edge is a threefold level that lies clear of the other bands, so no split-off energy is given.", "Spins at the valence edge: the band's two branches lie 26 meV apart, with their spins along [1 0 0]. The edge is a valley away from the k-points at which time reversal makes them meet, so it has no linear coefficient. Of such points the band comes nearest to the edge at the zone-boundary point k = (0, 0, 1), 58 meV lower, near which its branches part by 2αk, with α of 0.11 eV Å along [1 0 0], 0.08 along [0 0 1], and next to nothing at right angles to both.", "Spins at the conduction edge: the band's two branches lie within 1 meV of each other. Near Γ they part by 2αk, with a linear coefficient α of 0.16 eV Å along [1 0 0] and next to nothing across it. The spins keep mostly to one axis, along [1 0 0]. Their component along it makes up 91% of their squared length, with each direction of k weighted by its splitting squared. Rashba's pattern makes up 0% of the spins' squared length, with the same weights."]}, "run_times": {"this_property": ["r²SCAN single point, 2 runs (8 atoms): 15 s (45 k-points) and 34 s (192 k-points) on 4 vCPUs (Intel Xeon).", "r²SCAN single point with band energies, 3 runs (8 atoms, 45 k-points): from 7 s (bands at 19 k-points) to 14 s (bands at 51 k-points) on 4 vCPUs, summing to 33 s.", "r²SCAN+SOC single point with band energies (8 atoms, 45 k-points, with a search for the band edges over many further k-points): 14 s on 16 vCPUs (AMD EPYC).", "Together these used 9.2 vCPU-minutes."]}}